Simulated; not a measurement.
{"formula": "B2O3", "space_group": "P3_121", "property": "lattice thermal conductivity", "of": {"temperature_K": 600}, "method": {"name": "the phonons' Boltzmann equation with three-phonon, four-phonon and isotope scattering, and wave-like tunnelling between branches, on forces from r²SCAN", "program": "The DFT code, phono3py 4.13 and FourPhonon 1.3, with our own scripts for the force constants", "known_error": "In our test of r²SCAN near 300 K on 44 crystals that are bonded in three dimensions, it lay typically 13% above single crystals' measured values and 50% above polycrystals', and one in ten was off by a factor of 2."}, "notes": ["The conductivity is a mean over directions, for the perfect lattice as it is at 0 K, whether or not that survives to this temperature.", "The force constants were fitted to the forces in 92 randomly displaced supercells, with Born charges found by perturbation theory with r²SCAN.", "The strongest bonds set the cubic forces' share, which says little of a loosely held atom.", "The carriers' medians are weighted by the heat that each mode carries, and that of the free path needn't be the product of the other two. These medians follow whichever modes still carry the heat, so more scattering can raise them.", "Branches are counted from the lowest at each wavevector.", "The phonons' mesh has 605 wavevectors, and a listed mode's share of the heat is that of all its equivalent wavevectors together. The modes nearest Γ also stand for the longer waves that the mesh misses, so their shares, and those of the lowest frequencies, depend on the mesh. The four-phonon rates are sampled at random, so the lifetime and share of a mode that is scattered mostly that way can be far off.", "Tunnelling between branches is in the conductivity, and is left out of the shares of the heat and of the medians.", "The grains' walls are taken to scatter every phonon. The values by axis within one grain have the bulk crystal's tunnelling.", "An element's sites are numbered in the order in which the structure lists them.", "Wavevectors q are in the reciprocal axes of the conventional cell.", "The remaining notes are on the crystal's structure and ground state.", "The gap in r²SCAN is typically 20 to 30% too narrow, by our tests."], "structure": {"cell": {"a": 4.346, "c": 8.398}, "sites": [["B", "6c", 0.1682, 0.3977, 0.8914], ["O", "3a", 0.8398, 0, "1/3"], ["O", "6c", 0.1431, 0.5454, 0.462]], "relaxed_in": "r²SCAN", "starting_structure": "a measured one from the Crystallography Open Database"}, "values": {"conductivity_W_per_m_K": 5.2, "conductivity_by_axis_W_per_m_K": {"a": 6.1, "b": 6.1, "c": 3.2}, "isotopically_pure_conductivity_W_per_m_K": 5.3, "conductivity_in_100_nm_grains_W_per_m_K": 4.8, "conductivity_by_axis_within_one_100_nm_grain_W_per_m_K": {"a": 5.7, "b": 5.7, "c": 3.0}, "frequency_below_which_heat_is_carried_in_100_nm_grains_cm-1": {"50%": 169, "90%": 794}, "percent_of_heat_by_the_lowest_three_branches_in_100_nm_grains": 42, "lattice_thermal_diffusivity_mm2_per_s": 1.5, "isochoric_heat_capacity_MJ_per_m3_K": 3.44, "heat_carriers": {"median_free_path_nm": 3.3, "median_speed_km_per_s": 3.6, "median_lifetime_ps": 1.1, "percent_of_heat_capacity_that_carries_half_the_heat": 5.3}, "frequency_below_which_heat_is_carried_cm-1": {"50%": 150, "90%": 763}, "percent_of_heat_by_frequency_cm-1": {"0 to 100": 34, "100 to 200": 22, "200 to 300": 2, "300 to 400": 6, "400 to 500": 8, "500 to 600": 12, "600 to 700": 4, "700 to 800": 3, "800 to 900": 2, "900 to 1000": 2, "over 1000": 5}, "percent_of_heat_by_branch": {"1": 16, "2": 16, "3": 15, "4": 3, "5": 3, "6": 3, "7 to 45": 45}, "modes_that_carry_the_most_heat": [{"branch": 3, "at": "q = (1/11, 0, 0)", "equivalent_wavevectors": 6, "frequency_cm-1": 64, "speed_km_per_s": 7.1, "lifetime_ps": 6.2, "percent_of_heat": 3.8}, {"branch": 3, "at": "q = (1/11, 0, 1/5)", "equivalent_wavevectors": 6, "frequency_cm-1": 71, "speed_km_per_s": 5.9, "lifetime_ps": 6.0, "percent_of_heat": 2.3}, {"branch": 2, "at": "q = (1/11, 0, 0)", "equivalent_wavevectors": 6, "frequency_cm-1": 39, "speed_km_per_s": 4.6, "lifetime_ps": 7.1, "percent_of_heat": 1.9}, {"branch": 2, "at": "q = (0, 1/11, 1/5)", "equivalent_wavevectors": 6, "frequency_cm-1": 48, "speed_km_per_s": 3.7, "lifetime_ps": 12, "percent_of_heat": 1.8}, {"branch": 1, "at": "q = (1/11, 0, 0)", "equivalent_wavevectors": 6, "frequency_cm-1": 34, "speed_km_per_s": 4.2, "lifetime_ps": 7.8, "percent_of_heat": 1.8}, {"branch": 3, "at": "q = (0, 1/11, 1/5)", "equivalent_wavevectors": 6, "frequency_cm-1": 80, "speed_km_per_s": 6.9, "lifetime_ps": 3.1, "percent_of_heat": 1.6}, {"branch": 1, "at": "q = (1/11, 1/11, 1/5)", "equivalent_wavevectors": 12, "frequency_cm-1": 61, "speed_km_per_s": 3.8, "lifetime_ps": 4.4, "percent_of_heat": 1.1}, {"branch": 3, "at": "q = (1/11, 1/11, 1/5)", "equivalent_wavevectors": 12, "frequency_cm-1": 108, "speed_km_per_s": 4.9, "lifetime_ps": 2.5, "percent_of_heat": 1.0}], "heat_capacity_weighted_anharmonic_linewidth_percent_of_frequency": 2.6, "that_linewidth_without_four_phonon_scattering_percent": 1.6, "cubic_forces_at_classical_thermal_displacements_percent_of_harmonic": 17, "four_phonon_percent_of_heat_carrying_phonons_scattering": 21, "tunnelling_percent_of_conductivity": 17}, "ground_state": {"method": "r²SCAN", "program": "dft", "energy_above_hull_meV_per_atom": 0, "magnetic_order": "none"}, "notes_on_the_results": {"notes": ["The conductivity would be 30% higher without four-phonon scattering, and unchanged in the relaxation-time approximation.", "Our own correction for the longest sound waves, which phono3py's mesh samples poorly, gives 6% of the conductivity.", "Tunnelling isn't calculated again for the mean values without four-phonon scattering, with one isotope of each element and in grains, but is held at 0.88 W/(m K).", "By the fitted force constants, the lowest optical mode at Γ is 123 cm⁻¹, moving the atoms mostly perpendicular to c, with 76% of its kinetic energy on O (64% on O2 and 12% on O1) and 24% on B; and the lowest mode of the waves that double the cell, at A, is 62 cm⁻¹, moving the atoms mostly perpendicular to c, with 71% of its kinetic energy on O (44% on O2 and 27% on O1) and 29% on B.", "A separate calculation of its harmonic spectrum, by frozen waves, found no imaginary mode at its own wavevectors."]}, "run_times": {"this_property": ["Drawing of randomly displaced supercells: 2 s on 4 vCPUs (Intel Xeon).", "r²SCAN single point, 71 runs: from 6 s (45 atoms, 2×2×2 k-mesh) to 84 s (75 atoms, 2×2×2 k-mesh) on 4 vCPUs, summing to 19 min.", "r²SCAN single point, 25 runs: from 5 s (75 atoms, 6 k-points) to 16 s (45 atoms, 16 k-points) on 16 vCPUs, summing to 3.1 min.", "r²SCAN DFPT permittivity and Born charges with their ground state (15 atoms, 81 k-points, further k-points of its own for the field's response): 22 s on 4 vCPUs (Intel Xeon Platinum 8259CL).", "phono3py and FourPhonon, phonon Boltzmann transport with three-phonon scattering and randomly sampled four-phonon processes, after a fit of force constants to given forces (15 atoms, 605 three-phonon q-points): 5.4 min on 16 vCPUs (AMD EPYC).", "Together these used 3.5 vCPU-hours."]}}